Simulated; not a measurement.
{"formula": "Ca4Mg4Fe3H22", "space_group": "P-43m", "property": "piezoelectric response", "method": {"name": "r²SCAN, from the Berry phases and stresses of strained cells, the Born charges and the vibrations at Γ, at 0 K", "program": "dft", "known_error": "In our tests of r²SCAN on three crystals like wurtzite, d₃₃ was 2 to 20% from the measured one, and a soft crystal's coefficients, or those whose electrons' and atoms' parts largely cancel, can be much further off."}, "notes": ["The H nuclei's zero-point motion is left out, and can change the response greatly where a hydrogen bond is short or a group of atoms turns easily.", "The coefficients are the independent ones of one domain, in Voigt's notation, with x along a and y in the plane of a and b. e is for a held strain, and d for a free crystal. Both change sign in the inverted crystal.", "The remaining notes are on the crystal's structure and ground state.", "The gap in r²SCAN is typically 20 to 30% too narrow, by our tests."], "caution": "Some of these results are doubtful; see the notes after them.", "values": {"largest_longitudinal_e_C_per_m2": 0.22, "largest_longitudinal_d_pC_per_N": 2.2, "largest_shear_d_pC_per_N": 3.8, "size_of_hydrostatic_d_pC_per_N": 0.0, "largest_longitudinal_g_mV_m_per_N": 17.0, "largest_thickness_coupling_k2_percent": 0.3, "largest_shear_thickness_coupling_k2_percent": 0.6, "largest_clamped_film_e31f_C_per_m2": 0.19, "largest_harvesting_figure_GPa": 0.28, "e_C_per_m2": {"e14": 0.19}, "d_pC_per_N": {"d14": 3.8}, "elastic_constants_GPa": {"C11": 126, "C12": 35.7, "C44": 49.6}}, "structure": {"cell": {"a": 6.635}, "sites": [["Ca", "4e", 0.2075, 0.2075, 0.2075], ["Mg", "4e", 0.711, 0.711, 0.711], ["Fe", "3c", 0, 0.5, 0.5], ["H", "4e", 0.8712, 0.8712, 0.8712], ["H", "6g", 0.2363, 0.5, 0.5], ["H", "12h", 0.263, 0.5, 0]], "relaxed_in": "r²SCAN", "starting_structure": "a calculated one from the Materials Project"}, "ground_state": {"method": "r²SCAN", "program": "dft", "energy_above_hull_meV_per_atom": 0, "magnetic_order": "none"}, "notes_on_the_results": {"notes": ["The longitudinal e is largest in size along [111], at +0.22 C/m². Of that, +0.02 comes from the electrons with the atoms held, and +0.20 from the atoms' shifts.", "A plate's most nearly longitudinal thickness vibration has a coupling k² of up to 0.3%, with the plate's normal along [111]. Along it, the static permittivity with the cell held is 14.5, and the stiffness against stretching is 132 GPa. A shear thickness vibration's k² is up to 0.6%, with the normal along [110]. Its motion is along (x, y, z) = (0.00, 0.00, 1.00), with an e of 0.19 C/m² in size and a stiffness at zero field of 49.6 GPa. The static permittivity along that normal is 14.5.", "In a film that its substrate holds in the plane, the transverse coefficient e₃₁,f, which is the charge on its faces for a stretch in the plane, is up to 0.19 C/m² in size, with the film's normal along (x, y, z) = (0.31, 0.31, 0.90). With that normal, e₃₁,f is −0.19 C/m² for a stretch along (x, y, z) = (0.71, −0.71, 0.00), against +0.05 for one across that. Of the −0.19, −0.02 comes from the electrons with the atoms held, and −0.17 from the atoms' shifts. The harvesting figure e₃₁,f²/ε is up to 0.28 GPa, with the normal along (x, y, z) = (0.30, 0.30, 0.90), where the film's relative permittivity is 14.5.", "In size, the largest longitudinal d is 2.2 pC/N, along [111]. The largest voltage coefficient g of a plate with electrodes on its faces, which is d over the free crystal's permittivity, both along its normal, is 17.0 mV m/N, along [111]. The largest shear coefficient of any cut is 3.8 pC/N in size, with the field along [001], and the shear in the plane normal to the field. The crystal isn't polar, so an equal pressure on all sides gives no polarisation.", "The lowest vibration at Γ, at 36 cm⁻¹, is too near zero to tell whether the crystal would distort."]}, "run_times": {"this_property": ["r²SCAN DFPT Γ-point phonons, permittivity and Born charges with their ground state (33 atoms, 54 k-points, further k-points of its own for the field's response): 90 s on 16 vCPUs (AMD EPYC).", "r²SCAN single point with Berry-phase polarisation (33 atoms, 5×5×5 k-mesh): 19 s on 4 vCPUs (AMD EPYC).", "r²SCAN single point with Berry-phase polarisation, 2 runs (33 atoms, 5×5×5 k-mesh): 12 s each on 16 vCPUs (AMD EPYC).", "Together these used 32 vCPU-minutes."]}}